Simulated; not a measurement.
{"formula": "SrAgBeF5", "space_group": "Cmcm", "property": "orbital make-up of the electronic states", "method": {"name": "r²SCAN, with Löwdin's projections of the states", "program": "our DFT code", "known_error": "In our tests on 61 crystals, our DFT code and VASP agreed within 0.05 eV on a centre and 1 point on a share nine times in ten, but another choice of orbitals often changes a share by 10 to 60% of itself, and typically moves a centre by 0.1 eV, or by 0.3 for an early metal's d and 0.7 for a metal's p."}, "notes": ["Our DFT code projects the states on free atoms' orbitals, made orthogonal by Löwdin's method, and our own script averages over energy, so counts and shares are approximate.", "A shell's centre is the mean energy of the middle 80% of its filled states, over all its element's atoms, and its marks are the means around their 10% and 90% points. Its count includes its share of the bonds, so a formally empty shell has one too.", "What a shell has below the lowest energy that is counted, as in the 2s bands of N, O and F, is left out, so its count can be short.", "Energies are from the valence-band top, and states are counted down to −12 eV. A shell may have gaps between its marks, so its centre is a mean and needn't be a level. Weight in a distant band can pull a mark far out, and the centre too.", "The shares of the highest filled and the lowest empty state are means over any states that are degenerate with them. Those within 0.3 eV can differ, since a flatter band nearby can outweigh that state.", "The empty d shell of Sr is projected on for the shares, and not for the counts.", "The d shell of Sr is wide enough to take in part of the neighbours' states, so its weight in the filled states can be too high.", "The remaining notes are on the crystal's structure and ground state.", "r²SCAN puts Cu's and Ag's filled d levels too high, so such a compound's gap is typically 1 to 2 eV too narrow, and can close."], "caution": "Some of these results are doubtful; see the notes after them.", "structure": {"cell": {"a": 7.207, "b": 9.312, "c": 7.346}, "sites": [["Ag", "4a", 0, 0, 0], ["Sr", "4c", 0, 0.3867, 0.25], ["Be", "4c", 0, 0.7357, 0.25], ["F", "4c", 0, 0.1304, 0.25], ["F", "8f", 0, 0.3679, 0.5837], ["F", "8g", 0.1721, 0.835, 0.25]], "relaxed_in": "r²SCAN", "starting_structure": "a calculated one from the Alexandria database"}, "values": {"filled_shells": {"Ag 4d": {"electrons_per_atom": 9.9, "centre_eV": -1.36, "lower_mark_eV": -3.1, "upper_mark_eV": -0.5}, "F 2p": {"electrons_per_atom": 5.7, "centre_eV": -4.28, "lower_mark_eV": -5.8, "upper_mark_eV": -3.1}}, "shares_within_0.3_eV_of_the_valence_band_top_percent": {"Ag 4d": 70, "F 2p": 23, "Sr 4d": 1, "the rest": 6}, "shares_within_0.3_eV_of_the_conduction_band_bottom_percent": {"F 2p": 6, "Ag 4d": 4, "Sr 4d": 1, "the rest": 90}, "shares_of_the_highest_filled_state_percent": {"Ag 4d": 69, "F 2p": 25, "the rest": 6}, "shares_of_the_lowest_empty_state_percent": {"Ag 4d": 4, "F 2p": 4, "the rest": 92}}, "ground_state": {"method": "r²SCAN", "program": "our DFT code", "energy_above_hull_meV_per_atom": 72, "magnetic_order": "none"}, "notes_on_the_results": {"notes": ["The rest of the states lies in shells that aren't named, such as most elements' outer s, or in no orbital, as between the atoms. At the conduction-band bottom it is so large that the named shells are a poor description. Most metals' empty p shells aren't projected on, so their neighbours' counts and shares take in part of that weight.", "The remaining notes are on the crystal's structure and ground state.", "The crystal's relaxation moved far from the starting structure.", "The crystal's relaxation began in space group C2/c with 16 atoms in the primitive cell, and ended within 0.03 Å of the higher symmetry of space group Cmcm."]}, "run_times": {"this_property": ["Our DFT code, r²SCAN single point with density of states, 2 runs (16 atoms, 100 k-points, 800-point k-mesh for the density of states): 47 to 58 s each on 16 vCPUs (Intel Xeon).", "Of these, the runs added for the analysis of the shells (methods run: r²SCAN) used 15 vCPU-minutes.", "Of these, the runs added for the analysis of the band edges (methods run: r²SCAN) used 13 vCPU-minutes.", "A calculation may also rest on runs that weren't added for it."]}}